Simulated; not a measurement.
{"step": "Mo(CH2CHCH2)3(CH2CHCH)* → Mo(CH2CHCH2)3* + CH2CHCH*", "covered_by": "O*, 16 in the cell, or 9.1 a nm²", "face": "Mo(110)", "about": "Part of a network of reactions for the thermal atomic layer deposition of Mo on itself. The slab was cut from the crystal at rev-vdW-DF2's lattice (a = 3.149 Å), and is 6.7 Å thick, with its lowest 50% of atoms held. In rev-vdW-DF2's tests of this slab with Cl, CO and an adatom, a finer k-mesh than the energies' moved an energy of adsorption by up to 0.03 eV (1.5%), a wider cell (where the site was the same) by 0.02 eV (0.8%), and more held layers by 0.02 eV (0.9%), where the percentages are of those energies' mean size. ", "method": "Plane-wave PAW DFT in our DFT code. rev-vdW-DF2 made the structures and vibrations, from starts that learned potentials proposed, and r²SCAN+rVV10, optB88-vdW and RPBE are single points on those structures. optB88-vdW is close kin to rev-vdW-DF2, so their agreement shows little. RPBE has no dispersion, so it binds large fragments too weakly, to the slab and to each other. A star marks what is adsorbed. Energies are electronic, with no zero-point energy unless they say so. PET-MAD ran with D3 dispersion. The slab is Mo100, with its lowest 50 atoms held, in a cell of 1.75 nm² by 25 Å, with a dipole correction. Its k-mesh is 2×2 shifted for structures and 3×3 for energies, which are extrapolated from a Gaussian smearing of 0.2 eV. Each energy had a search for lower electronic states. rev-vdW-DF2's also tested for a magnet, and the other methods have spin only where it found one. In a bond or a structure the slab's atoms are marked (s) and the layer's (l), and z is from the slab's highest atom under the layer alone. Atoms count as bonded within 1.22 times the sum of their covalent radii plus 0.1 Å, and hollows of different stacking aren't told apart. Wavenumbers are with the slab held still, so by the reduced mass the stretch of a bond to one of its atoms is too low, by up to about half where that atom is much the lighter. The layer is held still too, so the stretch of a heavy atom's bond to one of its light atoms can be several times too low. The layer's copies are spectators, and whatever the equation names is added to them. Every structure has that same count, which stay whole on the slab but are arranged anew, and its energy is taken against the layer alone, as its own search arranged it, which needn't be the lowest way. What is added can squeeze the spectators into the rest of a small cell, which can cost more than on a wide face at this coverage. Only a metal atom that is added, bare or in a complex, may bond to spectators, and not if one of its ligands is their like. Any other bond to one counts as another species, and so as another step. Whether such a layer would form, or last at a process's temperature, isn't tested here. Each reactant and product is at its lowest found, in a cell of its own with the whole layer.", "the_layer_alone_in_rev-vdW-DF2": {"copies_by_their_bonds": {"O to 3 Mo": 15, "O to 4 Mo": 1}}, "search": "The learned potential PET-MAD began 32 scans, tried tops in 64 further arrangements of the spectators, and refined the lowest. DFT tried 1 of its lowest paths, and a lower one may exist. Moves between sites, of the spectators too, are taken to be faster than the step.", "known_errors": ["Against 15 barriers of small molecules on Ru, Rh, Ir and NiAl, derived from measurements (three are those of functionals that match molecular beams, one of them RPBE), the mean absolute error was 0.41 eV (46% of the mean size) in rev-vdW-DF2, 0.50 (55%) in r²SCAN+rVV10, 0.35 (39%) in optB88-vdW and 0.16 (18%) in RPBE. On average rev-vdW-DF2 put the 7 from the gas 0.56 eV (77%) too low, the 5 splittings on the surface 0.29 eV (31%) too low and the 3 recombinations 0.28 eV (22%) too high. In rev-vdW-DF2, 29 differences between them of over 0.2 eV (0.87 on average) were 58% off, and 86% had the right sign. So rev-vdW-DF2 missed our pass mark (0.2 eV and 25%, with differences under 50% off and 85% right in sign). RPBE met it. Trends between faces are barely tested. No measured case had a halogen, a precursor or a large ligand, or was on Mo or a silicide.", "In all 26 whole reactions that were checked against tabulated enthalpies (of metal halides, carbonyls and RuO₄), all four methods put the way from the gaseous precursor to the film too far uphill, by a mean 1.6 to 1.9 eV a molecule (47% to 57% of the mean size). Their spread doesn't show this error, and how it's shared among the steps is unknown.", "That check is of clean faces. Among spectators only two values were checked, water's binding among O on Ru and CO's barrier to burning among O on Rh (with 0.44 of a layer, against the measured 0.5), and the mean absolute error was 0.18 eV (20% of the mean size) in rev-vdW-DF2, 0.33 (37%) in r²SCAN+rVV10, 0.18 (21%) in optB88-vdW and 0.27 (30%) in RPBE. These are too few for a pass.", "A lower arrangement may exist. A fragment that is no step's reactant has seldom had such a start.", "It found one for 1 of the 2 that had none.", "In 14 random cases with no spin in the narrower cells, VASP's r²SCAN+rVV10 gave the saddles' heights over their two ends within 0.008 eV of this program's on average (1.0% of their mean size), and 0.04 eV at worst."], "outcome": "The top is a saddle that was converged on DFT's forces, with a negative curvature along its mode. DFT relaxations from its two sides gave the structures before and after it. Those could stop at 0.05 eV/Å, so either may be a shelf and no true minimum.", "top_above_the_reactants_eV": {"covered": {"rev-vdW-DF2": 0.52, "r²SCAN+rVV10": 0.5, "optB88-vdW": 0.54, "RPBE": 0.54, "range": "0.04 eV, 8% of their mean size (0.04 eV without RPBE)"}}, "top_above_the_products_eV": {"covered": {"rev-vdW-DF2": 1.35, "r²SCAN+rVV10": 1.43, "optB88-vdW": 1.21, "RPBE": 1.23, "range": "0.22 eV, 17% of their mean size (0.22 eV without RPBE)"}}, "reaction_energy_eV": {"covered": {"rev-vdW-DF2": -0.83, "r²SCAN+rVV10": -0.93, "optB88-vdW": -0.67, "RPBE": -0.68, "range": "0.26 eV, 33% of their mean size (0.26 eV without RPBE)", "signs": "agree"}, "clean": {"rev-vdW-DF2": -0.34, "r²SCAN+rVV10": -0.36, "optB88-vdW": -0.35, "RPBE": -0.66}}, "rates": {"about": "By transition-state theory, at kT/h over the highest in free energy of the top and the two sides, with no tunnelling, diffusion or count of equivalent paths. Where two fragments meet, a constant is per site, and is to be multiplied by both coverages. The adsorbate's atoms vibrate harmonically on a rigid slab, with imaginary modes and those under 50 cm⁻¹ raised to that, which understates the entropy of what is loosely bound. They leave out the layer's own vibrations and the entropy of its arrangements.", "°C": [200, 300, 400], "forward": {"rev-vdW-DF2_zero_point_change_to_the_top_eV": -0.11, "rev-vdW-DF2_prefactor_over_the_top_at_300_°C_per_s": "2.4e+13", "log10_rate_constant_per_s": {"rev-vdW-DF2": [9.0, 9.8, 10.4], "r²SCAN+rVV10": [9.2, 10.0, 10.6], "optB88-vdW": [8.7, 9.6, 10.3], "RPBE": [8.7, 9.6, 10.2], "range": [0.5, 0.4, 0.4], "range_without_RPBE": [0.5, 0.4, 0.3]}}, "backward": {"rev-vdW-DF2_zero_point_change_to_the_top_eV": 0.02, "rev-vdW-DF2_prefactor_over_the_top_at_300_°C_per_s": "3.1e+13", "log10_rate_constant_per_s": {"rev-vdW-DF2": [-1.1, 1.5, 3.4], "r²SCAN+rVV10": [-2.0, 0.8, 2.7], "optB88-vdW": [0.4, 2.7, 4.4], "RPBE": [0.2, 2.6, 4.2], "range": [2.4, 1.9, 1.7], "range_without_RPBE": [2.4, 1.9, 1.7]}}}, "in_rev-vdW-DF2": {"apart": {"Mo(CH2CHCH2)3(CH2CHCH)*": "Mo to 4 Mo; C to 1 Mo (×4); C to 2 Mo (×5); Mo to a spectator's O", "Mo(CH2CHCH2)3*": "Mo to 4 Mo; C to 3 Mo; C to 1 Mo (×4); C to 2 Mo (×3); Mo to a spectator's O", "CH2CHCH*": "C to 3 Mo; C to 2 Mo (×2)"}, "along_the_path": {"before": {"eV_against_the_top_on_the_structures_mesh": -0.5, "parting_Mo1–C26_Å": 2.22, "bonded": "Mo to 4 Mo; C to 1 Mo (×4); C to 2 Mo (×5); Mo to a spectator's O"}, "top": {"eV_against_the_top_on_the_structures_mesh": 0.0, "parting_Mo1–C26_Å": 2.81, "bonded": "Mo to 4 Mo; C to 1 Mo (×3); C to 2 Mo (×4); C to 3 Mo (×2); Mo to a spectator's O"}, "after": {"eV_against_the_top_on_the_structures_mesh": -0.62, "parting_Mo1–C26_Å": 3.28, "bonded": "Mo to 4 Mo; C to 1 Mo (×3); C to 2 Mo (×4); C to 3 Mo (×2); Mo to a spectator's O"}}, "at_the_top": {"bonds_to_the_slab_Å": {"Mo1–Mo(s)": [2.61, 2.92, 3.02, 3.07], "C10–Mo(s)": [2.23], "C13–Mo(s)": [2.32, 2.4], "C15–Mo(s)": [2.33, 2.52], "C18–Mo(s)": [2.23], "C21–Mo(s)": [2.4, 2.55], "C23–Mo(s)": [2.33, 2.46], "C26–Mo(s)": [2.28, 2.33, 2.44], "C28–Mo(s)": [2.63], "C30–Mo(s)": [2.41, 2.54, 2.68]}, "own_bonds_Å": {"Mo1–C2": 2.35, "Mo1–C5": 2.3, "C2–C5": 1.41, "Mo1–C7": 2.39, "C5–C7": 1.41, "Mo1–C10": 2.37, "Mo1–H11": 2.09, "C10–C13": 1.5, "C13–C15": 1.49, "Mo1–C18": 2.4, "Mo1–H19": 2.02, "C18–C21": 1.47, "C21–C23": 1.45, "C26–C28": 1.39, "C28–C30": 1.49}, "bader_charge_e": -1.39, "bader_charges_e": {"Mo1": 1.09, "C2": -0.2, "C5": -0.1, "C7": -0.17, "C10": -0.39, "C13": -0.27, "C15": -0.35, "C18": -0.36, "C21": -0.18, "C23": -0.32, "C26": -0.62, "C28": -0.06, "C30": -0.43}, "work_function_eV": {"the_layer_alone": 5.62, "with_it": 4.59}, "wavenumbers_cm-1": "51i 84 105 118 128 145 175 176 192 204 218 229 243 263 269 273 278 288 299 308 329 372 383 398 406 429 445 459 480 498 512 524 532 590 639 670 703 715 764 826 857 866 873 896 901 912 917 939 953 958 968 970 979 1010 1014 1049 1065 1093 1117 1133 1147 1165 1198 1219 1230 1272 1278 1302 1351 1354 1371 1385 1389 1397 1399 1459 1490 2618 2681 2905 2916 2919 2954 2955 2977 2983 3000 3006 3011 3019 3030 3045 3050 3079 3099 3128", "to_the_nearest_spectators_Å": ["Mo1–O(l) 2.07", "H31–O(l) 2.14", "H25–O(l) 2.17"]}}, "notes": ["Some of the clean face's values are from a cell of another width.", "The clean face's top is no saddle."], "run_times": ["a search for a fragment's layers with the learned potential PET-MAD (137 atoms): 3,365 s on 16 vCPUs (AMD EPYC).", "anneals by molecular dynamics, and relaxations with a learned potential, and not DFT (116 atoms): 121 s on one shared H100.", "relaxations with a learned potential, and not DFT (116 atoms): 2 s on one shared H100.", "rev-vdW-DF2 relaxation of a slab in our DFT code, 4 runs (116 atoms): 97 to 156 s each on 16 vCPUs (AMD EPYC).", "rev-vdW-DF2 single point on a slab in our DFT code, with a search for lower electronic states, 3 runs (116 atoms): 46 to 705 s each on 16 vCPUs (AMD EPYC).", "a search for a fragment's poses with the learned potential PET-MAD (132 atoms): 1,965 s on 16 vCPUs (AMD EPYC).", "a search for a step's saddles with the learned potential PET-MAD, 2 runs (132 to 148 atoms): 3,695 to 4,186 s each on 16 vCPUs (Intel Xeon).", "a search for a fragment's poses among spectators with the learned potential PET-MAD (148 atoms): 844 s on 16 vCPUs (AMD EPYC).", "rev-vdW-DF2 search for a saddle and its ends in our DFT code, with the learned potential PET-MAD choosing the steps (148 atoms): 1,423 s on 16 vCPUs (AMD EPYC).", "r²SCAN+rVV10 single point on a slab in our DFT code, with a search for lower electronic states, 2 runs (116 to 148 atoms): 399 to 546 s each on 16 vCPUs (AMD EPYC).", "optB88-vdW single point on a slab in our DFT code, with a search for lower electronic states, 2 runs (116 to 148 atoms): 96 to 176 s each on 16 vCPUs (AMD EPYC).", "RPBE single point on a slab in our DFT code, with a search for lower electronic states, 2 runs (116 to 148 atoms): 96 to 154 s each on 16 vCPUs (AMD EPYC).", "a run of our DFT code that needed more memory (148 atoms): 437 s on 16 vCPUs (AMD EPYC).", "rev-vdW-DF2 single point on a slab in our DFT code, with a search for lower electronic states (148 atoms): 389 s on 32 vCPUs (AMD EPYC).", "rev-vdW-DF2 force constants of an adsorbate by finite differences in our DFT code, 6 runs (148 atoms): 1,307 to 2,994 s each on 16 vCPUs (AMD EPYC, Intel Xeon)."]}